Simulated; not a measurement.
{"formula": "Er(OH)3", "space_group": "P6_3/m", "property": "Bader charges", "method": {"name": "r²SCAN, with Bader's analysis of the density", "program": "our DFT code", "known_error": "In our tests on ten compounds of lanthanides with 4f in the core, our DFT code's charge on the lanthanide was 0.03 to 0.08 e higher than VASP's, and no other element's differed by more."}, "notes": ["A Bader charge is not an oxidation state: in a salt it's usually smaller, and in an alloy it also counts how the atoms share the space.", "Our own script averages the atoms' charges, and gives any maximum of the density on a bond between two like atoms of a non-metal or metalloid to those atoms.", "The remaining notes are on the crystal's structure and ground state.", "Er is calculated as trivalent, with its 4f electrons held in the core, so their moment and levels are left out. Its PAW file is pslibrary's, regenerated with an added f projector that was set by agreement with VASP.", "The gap in r²SCAN is usually too narrow, but the 4f levels that are left out, above all Pr's and Tb's, can really lie inside a wide gap, and make the real one narrower still."], "caution": "The crystal's structure or ground state is in some doubt; see the notes after the results.", "values": {"mean_charges_e": {"Er": 2.27, "O": -1.31, "H": 0.55}, "mean_basin_volumes_Å3": {"Er": 11.9, "O": 12.7, "H": 2.7}}, "structure": {"cell": {"a": 6.216, "c": 3.474}, "sites": [["Er", "2c", "1/3", "2/3", 0.25], ["O", "6h", 0.3968, 0.0848, 0.25], ["H", "6h", 0.277, 0.1397, 0.25]], "relaxed_in": "r²SCAN", "starting_structure": "a measured one from the Crystallography Open Database"}, "ground_state": {"method": "r²SCAN", "program": "our DFT code", "energy_above_hull_meV_per_atom": 0, "magnetic_order_without_4f_moments": "none"}, "notes_on_the_results": {"notes": ["The remaining notes are on the crystal's structure and ground state.", "Learned potentials relaxed some other structures of this formula and put them higher, and DFT didn't calculate them, so one may still be lower."]}, "run_times": {"this_property": ["Our DFT code, r²SCAN single point with Bader charges (14 atoms, 396 k-points): 13 s on 4 vCPUs (AMD EPYC)."]}}